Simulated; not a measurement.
{"formula": "BiPdTeO6", "space_group": "P-31c", "property": "relaxed structure and formation energy", "method": {"name": "r²SCAN", "program": "dft", "known_error": "On oxides and halides in our tests, it missed measured formation enthalpies by 0.07 eV per atom and volumes by 1% on average. Its competing phases and elements may have used any of our builds. Put on one zero, their energies agreed within 0.13 meV per atom in nine of ten, but about one magnetic run in fifty ended in another state."}, "notes": ["The values with spin–orbit coupling rest on a further run, with no atom moved and the spins started along c. All the others leave it out. In our tests on four compounds of Pb, formation energies lay 0.12 eV per atom below measured enthalpies on average without the coupling, and 0.03 below with it.", "The hull is built from a list of measured and predicted phases of these elements, in the same method. Most of those were relaxed by a learned potential and then loosely by DFT, which in a few left the potential's cell as it was.", "In our tests the cohesive energies of 22 transition metals missed by 0.4 eV per atom on average, and a compound carries its elements' errors in proportion.", "Without spin–orbit coupling, which lowers free atoms of Tl, Pb, Bi and Po, the cohesive energy is too high.", "Our list of phases has no other structure of this formula, so none was compared.", "r²SCAN can choose the wrong magnetic order, or give one to a crystal that really has none."], "caution": "Some of these results are doubtful; see the notes after them.", "values": {"formation_energy_eV_per_atom": -0.974, "energy_above_hull_meV_per_atom": 7, "cohesive_energy_eV_per_atom": 3.83, "band_gap_eV": 0.43, "gap_is_direct": false, "least_direct_gap_eV": 0.67, "density_g_per_cm3": 7.42, "volume_Å3_per_atom": 13.41, "magnetic_order": "antiferromagnetic", "kind_of_order_is_decided_in_this_method": true, "net_moment_μB_per_formula_unit": 0.0, "formation_energy_with_spin_orbit_eV_per_atom": -0.907, "band_gap_with_spin_orbit_eV": 0.36, "dimensions_of_bonding": 3, "is_polar": false, "nearest_neighbours_Å": {"Te–O": 1.94, "Pd–O": 2.09, "Bi–O": 2.37}, "neighbours": {"Bi": "6 O at 2.37 Å [BiO₆ octahedron]", "Pd": "6 O at 2.09 Å [PdO₆ octahedron, angles 77 to 95°]", "Te": "6 O at 1.94 Å [TeO₆ octahedron, angles 85 to 92°]", "O": "1 Te at 1.94 Å, 1 Pd at 2.09 Å (Te–O–Pd 99°) and 1 Bi at 2.37 Å"}, "shortest_distances_of_other_pairs_Å": {"Bi–Pd": 3.94}, "lowest_mixture_of_other_formulas": [{"formula": "Bi2TeO6", "space_group": "P2_1/c", "share_of_atoms": 0.5, "formation_energy_eV_per_atom": -1.263, "structure_is_from": "our own calculations"}, {"formula": "Pd2O3", "space_group": "Cmmm", "share_of_atoms": 0.278, "formation_energy_eV_per_atom": -0.51, "structure_is_from": "OQMD"}, {"formula": "TeO3", "space_group": "R-3c", "share_of_atoms": 0.222, "formation_energy_eV_per_atom": -0.932, "structure_is_from": "the Materials Project"}], "energy_above_that_mixture_meV_per_atom": 7}, "structure": {"cell": {"a": 5.308, "c": 9.894}, "sites": [["Bi", "2b", 0, 0, 0], ["Pd", "2c", "1/3", "2/3", 0.25], ["Te", "2d", "2/3", "1/3", 0.25], ["O", "12i", 0.0218, 0.3739, 0.6398]], "relaxed_in": "r²SCAN", "before_relaxation": {"source": "a calculated one from the Alexandria database", "space_group": "P-31c", "cell": {"a": 5.369, "c": 10.004}, "sites": [["Bi", "2b", 0, 0, 0], ["Pd", "2c", "1/3", "2/3", 0.25], ["Te", "2d", "2/3", "1/3", 0.25], ["O", "12i", 0.0163, 0.3718, 0.6394]]}}, "notes_on_the_results": {"notes": ["A learned potential took the relaxation's first steps, and DFT finished it. Its relaxation looked for no distortion of lower symmetry, except any that an order of spins or orbitals brings. A separate calculation of its harmonic phonons, in the same method, gave an imaginary mode. That may mean that the crystal would distort at 0 K, but in a metal or a magnet it can also be only an error of that calculation. These values are for the structure as given.", "Through its 6 O, Bi shares corners with 6 Pd and 6 Te. Through its 6 O, Pd shares edges with 3 Te, and corners with 6 Bi. Through its 6 O, Te shares edges with 3 Pd, and corners with 6 Bi.", "The formation energy is relative to rhombohedral Bi, fcc Pd (ferromagnetic in r²SCAN, unlike the real metal; the moments lower that metal by about 10 meV per Pd atom), trigonal Te and O₂ molecules.", "A distortion to a lower symmetry strains the crystal by up to 1.9% and shifts atoms by up to 0.06 Å, which is averaged out in the structure that is given. Before that averaging, Pd has 6 O (2 at 2.00, 2 at 2.12 and 2 at 2.16 Å).", "The band gap is indirect, from Γ to M. The least direct gap lies at M.", "Spin–orbit coupling changes the gap by at most a third, and on average narrows the direct gaps by under a third of the least one, so the bands are taken not to be inverted by it.", "Without a U, the gap in r²SCAN of a compound with moments on an open d shell can be several times too narrow."]}, "run_times": {"relaxation_and_ground_state": ["The learned potential PET-MAD, first guess at the structure, which DFT may not use (18 atoms): 9 s on 4 vCPUs (Intel Xeon).", "r²SCAN single point, 3 runs (18 atoms): from 15 s (48 k-points, spin-polarised) to 19 s (75 k-points, spin-polarised, light settings) on 4 vCPUs (AMD EPYC), summing to 52 s.", "r²SCAN single point, 18 runs (spin-polarised): from 8 s (18 atoms, 75 k-points, light settings) to 41 s (36 atoms, 96 k-points, light settings) on 16 vCPUs (AMD EPYC), summing to 5.2 min.", "r²SCAN relaxation, 3 runs (18 atoms, spin-polarised): from 15 s (160 k-points, 2 steps) to 47 s (160 k-points, 11 steps) on 16 vCPUs (AMD EPYC), summing to 78 s.", "r²SCAN single point with band energies, 3 runs (18 atoms, spin-polarised): from 14 s (48 k-points, bands at 12 k-points) to 70 s (160 k-points, bands at 162 k-points) on 16 vCPUs (AMD EPYC), summing to 1.8 min.", "r²SCAN+SOC single point with band energies, 2 runs (18 atoms, 48 k-points): 1.8 min (bands at 12 k-points) and 11 min (with a search for the band edges over many further k-points) on 16 vCPUs (AMD EPYC).", "Together these used 5.6 vCPU-hours."]}}